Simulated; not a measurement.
{"subject": "A step of wet etching: the In–P bond of In(OH)₂(H₂O)–PH₂, attacked in water by OH⁻, with 6 further water molecules", "context": "The cluster is a free molecule that stands for one site of InP, with no lattice to hold it. A metal starts with at most four neighbours here, fewer than it has in many solids, and so may react far more easily than its film. Its levels include its uptake of water, which is taken to be fast, so they aren't like for like with a nonmetal's. It can take up only the case's own few waters, which it shares with any second metal, so it may still have too few. The etchant is met in TMAH, KOH and ammonia baths. Clusters and etchants are crossed systematically, so this needn't be a workable etch, and one step's rate isn't a film's etch rate.", "cluster_smiles": "[OH][In:1]([OH])(<-[OH2])[PH2:2]", "etchant_smiles": "[OH-:3]", "numbered_atoms": "1 is the centre, 2 leaves it, and 3 or an atom like it attacks. Protons on N, O, S and halogens are free to move, so the names are of the starting forms.", "total_charge": -1, "method": {"search": "A learned potential (OrbMol-v2), with a correction for the solvent that we fitted to DFT, searched at random for the complexes, intermediates and saddles, with protons passing directly or by way of the other molecules. It kept only paths on which the named etchant breaks the named bond, though a water may bind the centre too, and which leave the cluster's other bonds whole. So an attack by another of the molecules, on another bond or on a capping group may be faster. Most of that search ran on a quicker network that we taught to copy the potential, which then refined the lowest. A second search tried more of the waters on each metal, and other ways of sharing them and their protons, at the minima and saddles of the likelier paths, and a third did so again at those that then seemed to decide the barrier. DFT converged those that seemed clearly lower, and ωB97M-V chose among them. B3LYP-D4 binds each of a metal's ligands about 10 kJ/mol more weakly than ωB97M-V. That, and its liking for H₃O⁺, were then allowed for in choosing those forms, the paths and the side wells. All structures are closed shells, so no path by way of radicals, or of the solid's own electrons and holes, was searched.", "structures_and_vibrations": "B3LYP-D4 in PySCF, in a C-PCM continuum of water with SMD's radii (but at least 2 Å for metals), then converged the lowest candidates, followed each saddle downhill to both its ends by relaxations in short steps, and gave the vibrations, by differences of its forces. Its basis is def2-SVP on H to F, and def2-TZVP on heavier atoms without the main groups' f functions, with diffuse functions on N, chalcogens and halogens. Every structure, vibration and energy here is from DFT or beyond. ", "energies": "Final energies are single points by PySCF, in the def2-TZVPD basis with density fitting, in SMD's continuum of water at 25 °C, with SMD18's radii for Br and I and at least 2 Å for each metal. Elements past Kr have def2's scalar-relativistic core potentials, and there is no other relativity, no spin–orbit coupling and no counterpoise correction. The second continuum is C-PCM, with 1.2 times the van der Waals radii (1.32 Å for H, and at least 2.4 Å for metals) and no surface tensions. The values in a vacuum are on the same structures. There most ions with two or more negative charges don't bind their last electrons, which only the basis holds in. CCSD(T) is a composite estimate of its basis limit in a vacuum, with ωB97M-V's solvation energy added: Hartree–Fock in quadruple zeta, MP2's correlation extrapolated from triple and quadruple zeta (both by PySCF), and Psi4's DLPNO-CCSD(T) less its local MP2 in triple zeta, with its normal cut-offs, but for a tight one on pairs and looser ones on triples. The bases are jun-cc-pV(n+d)Z for H, B to F and Al to Cl, cc-pwCVnZ for the d block, and aug-cc-pwCVnZ less its highest diffuse shell for the heavier p block, with core potentials from Cu on. The d block's outer cores and the heavier p block's d shells are correlated, and other cores are frozen. On 14 small reactions of ours, the local approximation was 0.014 eV (0.6% of their mean size) from canonical CCSD(T) on average, and at most 0.04 eV (3%), and bound every complex a little too weakly.", "charges_and_bond_orders": "Charges, Wiberg's bond orders (both in intrinsic atomic orbitals) and frontier levels are ωB97M-V's in SMD. Atoms are numbered by their lines in that point's own structure, and angles are in degrees.", "free_energies": "A free energy adds to each method's energy the zero-point and thermal terms of a rigid rotor and harmonic oscillator, with Grimme's free-rotor entropy for soft modes, at 1 mol/L. Each state is the lowest arrangement that was found for it, with no symmetry number or entropy of conformers, so values are for one bond. Changes of conformer and of hydrogen bonds, the moves of protons away from an intermediate's centre or within the reactants' and products' complexes, and a metal's uptake of water are all taken to be fast.", "barriers_and_rates": "The barrier is the largest rise in free energy along the path, from the separate reactants, their complex, or any intermediate that is reached before that rise's top. B3LYP-D4, with estimated thermal terms, judges which minima off the path are so reached. But where such a minimum seemed deep enough to raise the barrier, and its way in lay within about 30 kJ/mol of that top, ωB97M-V at 25 °C settles it for all methods. Every method's barrier is along the path that is lowest by ωB97M-V, which needn't be its own lowest. Rates are Eyring's, with no tunnelling or recrossing. The continuum is that of pure water at 25 °C at every temperature, which is a rough stand-in for a hot or concentrated bath, and its own entropy is counted in the energy. Bringing molecules together costs a gas's entropy here, so a barrier from the separate reactants probably grows too fast with temperature, by roughly 15 kJ/mol in 100 K, and these rates give no reliable activation energy."}, "known_errors": "These calculations missed their check against measurements, in every method. On 31 measured rates of molecules in water, ωB97M-V's barriers are 13 kJ/mol (17%) off on average, which is over a hundredfold in rate. It orders 49 of 53 clearly different pairs of molecules' rates rightly, but its differences are about as far off as the measured ones are large. Against 19 etch rates of Si, Ge and their compounds, each taken as one site's barrier, it's 27 kJ/mol (30%) off, and orders only 16 of 21 clear pairs rightly, so it doesn't predict selectivities. Its 22 activation energies are 30 kJ/mol (51%) too low on average. No molecule tested an oxidation, fluoride's attack on Si, or any bond of Si or Ge but Si–O, and nothing tested HfO₂, ZrO₂, a low-k film or any III–V compound but AlN. For metals, ωB97M-V's barriers are 15 kJ/mol (29%) too low on average for eight exchanges on dissolved Al and Ga. Against nine etch rates of metals' oxides they are 44 (54%) too low, and order only 8 of 14 clear pairs rightly. Water's own path also runs in such a bath, so a barrier above water's doesn't mean that this etchant slows the step. In our own tests, three new searches in place of the one, with an earlier and less thorough way of following them up, moved 102 barriers by 4 kJ/mol (6%) on average, 13 of them by over 10, and by at most 26. Converging and vibrating the structures again in a triple-zeta basis on every atom moved 21 smaller cases' barriers by 1.2 kJ/mol (1.4%) on average, and by at most 4. The forces leave out the grid's response. Adding it, on a finer grid, moved 34 structures' free energies by 0.3 kJ/mol on average (0.4% of a typical barrier), and by at most 3.", "separate_reactants": {"about": "The zero of every level is the cluster alone at 1 mol/L, and the etchant together with its waters at 1 mol/L, each in the continuum. Its metal has taken up no more water there, so the other levels include any that it then binds. The etchant's waters are arranged as in a further search, for forms with fewer hydrogen bonds, whose softer vibrations lower the free energy. ", "cluster": {"centre": "In2", "centre's_charge": 1.38, "centre's_neighbours": [{"atoms": "In2–P5", "group": "PH₂, which leaves", "length_ang": 2.504, "bond_order": 0.9, "charge": -0.27}, {"atoms": "In2–O1", "group": "OH", "length_ang": 2.073, "bond_order": 0.56, "charge": -1.01, "hydrogen_bonds_accepted": 0, "angle_from_the_leaving_atom": 126}, {"atoms": "In2–O3", "group": "OH", "length_ang": 2.071, "bond_order": 0.56, "charge": -1.01, "hydrogen_bonds_accepted": 0, "angle_from_the_leaving_atom": 129}, {"atoms": "In2–O4", "group": "OH₂", "length_ang": 2.327, "bond_order": 0.24, "charge": -0.73, "hydrogen_bonds_accepted": 0, "angle_from_the_leaving_atom": 102}], "highest_filled_eV": -9.118, "lowest_empty_eV": 0.24}, "etchant_with_its_waters": {"molecules": "OH⁻ + 6 H₂O", "highest_filled_eV": -10.06}}, "mechanism": "hydrolysis, in which the metal's uptake of water isn't counted as a step of its own", "lowest_path_found": [{"point": "the reactants' complex", "molecules": "InH₅PO₃⁻ + 7 H₂O", "free_energy_at_25_C_kJ_per_mol": {"ωB97M-V": -40.0, "PBE0-D3(BJ)": -46.3, "r²SCAN-D4": -48.7, "LC-ωPBE-D3(BJ)": -36.7, "ωB97M-V in C-PCM": -62.6}, "energy_without_thermal_terms_by_ωB97M-V_kJ_per_mol": -136.5, "centre": "In2", "centre's_charge": 1.34, "centre's_neighbours": [{"atoms": "In2–P5", "group": "PH₂, which leaves", "length_ang": 2.518, "bond_order": 0.9, "charge": -0.28}, {"atoms": "In2–O1", "group": "OH", "length_ang": 2.116, "bond_order": 0.47, "charge": -0.91, "hydrogen_bonds_accepted": 2, "angle_from_the_leaving_atom": 117}, {"atoms": "In2–O3", "group": "OH", "length_ang": 2.112, "bond_order": 0.47, "charge": -0.9, "hydrogen_bonds_accepted": 2, "angle_from_the_leaving_atom": 120}, {"atoms": "In2–O4", "group": "OH", "length_ang": 2.119, "bond_order": 0.46, "charge": -0.9, "hydrogen_bonds_accepted": 2, "angle_from_the_leaving_atom": 116}]}, {"point": "saddle 1", "what": "Between the two ends of its descents, In2–P5 breaks.", "unstable_mode_per_cm": "71i", "that_mode_mostly_changes": ["In2–P5"], "free_energy_at_25_C_kJ_per_mol": {"ωB97M-V": 59.2, "PBE0-D3(BJ)": 61.6, "r²SCAN-D4": 49.0, "LC-ωPBE-D3(BJ)": 63.7, "ωB97M-V in C-PCM": 35.9}, "energy_without_thermal_terms_by_ωB97M-V_kJ_per_mol": -23.6, "centre": "In2", "centre's_charge": 1.48, "centre's_neighbours": [{"atoms": "In2–P5", "group": "PH₂, which leaves", "length_ang": 3.41, "bond_order": 0.21, "charge": -0.58}, {"atoms": "In2–O1", "group": "OH", "length_ang": 2.082, "bond_order": 0.51, "charge": -0.94, "hydrogen_bonds_accepted": 1, "angle_from_the_leaving_atom": 72}, {"atoms": "In2–O3", "group": "OH", "length_ang": 2.087, "bond_order": 0.52, "charge": -0.94, "hydrogen_bonds_accepted": 1, "angle_from_the_leaving_atom": 76}, {"atoms": "In2–O4", "group": "OH₂", "length_ang": 2.3, "bond_order": 0.27, "charge": -0.76, "hydrogen_bonds_accepted": 0, "angle_from_the_leaving_atom": 92}, {"atoms": "In2–O7", "group": "OH₂", "length_ang": 2.317, "bond_order": 0.27, "charge": -0.76, "hydrogen_bonds_accepted": 0, "angle_from_the_leaving_atom": 92}, {"atoms": "In2–O8", "group": "OH", "length_ang": 2.1, "bond_order": 0.51, "charge": -0.97, "hydrogen_bonds_accepted": 1, "angle_from_the_leaving_atom": 177}]}, {"point": "intermediate 1", "what": "an intermediate with the bond broken, and no new group other than water on the metal", "molecules": "InH₉O₆ + H₂P⁻ + 4 H₂O", "free_energy_at_25_C_kJ_per_mol": {"ωB97M-V": 47.8, "PBE0-D3(BJ)": 55.0, "r²SCAN-D4": 34.6, "LC-ωPBE-D3(BJ)": 55.5, "ωB97M-V in C-PCM": 25.0}, "energy_without_thermal_terms_by_ωB97M-V_kJ_per_mol": -40.6, "centre": "In2", "centre's_charge": 1.54, "centre's_neighbours": [{"atoms": "In2–P5", "group": "PH₂, which leaves", "length_ang": 4.693, "bond_order": 0, "charge": -0.67}, {"atoms": "In2–O1", "group": "OH₂", "length_ang": 2.299, "bond_order": 0.27, "charge": -0.75, "hydrogen_bonds_accepted": 0, "angle_from_the_leaving_atom": 36}, {"atoms": "In2–O3", "group": "OH", "length_ang": 2.134, "bond_order": 0.44, "charge": -0.9, "hydrogen_bonds_accepted": 2, "angle_from_the_leaving_atom": 78}, {"atoms": "In2–O4", "group": "OH₂", "length_ang": 2.311, "bond_order": 0.26, "charge": -0.76, "hydrogen_bonds_accepted": 0, "angle_from_the_leaving_atom": 140}, {"atoms": "In2–O6", "group": "OH", "length_ang": 2.133, "bond_order": 0.47, "charge": -0.96, "hydrogen_bonds_accepted": 1, "angle_from_the_leaving_atom": 128}, {"atoms": "In2–O8", "group": "OH₂", "length_ang": 2.315, "bond_order": 0.26, "charge": -0.75, "hydrogen_bonds_accepted": 0, "angle_from_the_leaving_atom": 58}, {"atoms": "In2–O11", "group": "OH", "length_ang": 2.117, "bond_order": 0.48, "charge": -0.96, "hydrogen_bonds_accepted": 1, "angle_from_the_leaving_atom": 91}]}, {"point": "saddle 2", "what": "Between the two ends of its descents, H13 moves from O1 to P5.", "unstable_mode_per_cm": "1203i", "that_mode_mostly_changes": ["O1–H13", "P5–H13"], "free_energy_at_25_C_kJ_per_mol": {"ωB97M-V": 52.8, "PBE0-D3(BJ)": 56.3, "r²SCAN-D4": 30.1, "LC-ωPBE-D3(BJ)": 56.8, "ωB97M-V in C-PCM": 27.3}, "energy_without_thermal_terms_by_ωB97M-V_kJ_per_mol": -24.2, "centre": "In2", "centre's_charge": 1.52, "centre's_neighbours": [{"atoms": "In2–P5", "group": "PH₂, which leaves", "length_ang": 4.5, "bond_order": 0, "charge": -0.44}, {"atoms": "In2–O1", "group": "OH₂", "length_ang": 2.204, "bond_order": 0.36, "charge": -0.83, "hydrogen_bonds_accepted": 0, "angle_from_the_leaving_atom": 35}, {"atoms": "In2–O3", "group": "OH", "length_ang": 2.154, "bond_order": 0.41, "charge": -0.91, "hydrogen_bonds_accepted": 2, "angle_from_the_leaving_atom": 98}, {"atoms": "In2–O4", "group": "OH₂", "length_ang": 2.332, "bond_order": 0.26, "charge": -0.76, "hydrogen_bonds_accepted": 0, "angle_from_the_leaving_atom": 139}, {"atoms": "In2–O6", "group": "OH", "length_ang": 2.144, "bond_order": 0.46, "charge": -0.96, "hydrogen_bonds_accepted": 1, "angle_from_the_leaving_atom": 130}, {"atoms": "In2–O8", "group": "OH₂", "length_ang": 2.337, "bond_order": 0.25, "charge": -0.76, "hydrogen_bonds_accepted": 0, "angle_from_the_leaving_atom": 61}, {"atoms": "In2–O11", "group": "OH", "length_ang": 2.126, "bond_order": 0.47, "charge": -0.96, "hydrogen_bonds_accepted": 1, "angle_from_the_leaving_atom": 75}], "other_changing_bonds": [{"atoms": "O1–H13", "length_ang": 1.233, "bond_order": 0.4}, {"atoms": "P5–H13", "length_ang": 1.743, "bond_order": 0.53}]}, {"point": "the products' complex", "molecules": "InH₄O₄⁻ + H₃P + 6 H₂O", "free_energy_at_25_C_kJ_per_mol": {"ωB97M-V": -10.9, "PBE0-D3(BJ)": -3.7, "r²SCAN-D4": -10.6, "LC-ωPBE-D3(BJ)": -11.2, "ωB97M-V in C-PCM": -25.0}, "energy_without_thermal_terms_by_ωB97M-V_kJ_per_mol": -85.2, "centre": "In2", "centre's_charge": 1.57, "centre's_neighbours": [{"atoms": "In2–P5", "group": "PH₃, which leaves", "length_ang": 4.054, "bond_order": 0.04, "charge": 0.05}, {"atoms": "In2–O1", "group": "OH", "length_ang": 2.077, "bond_order": 0.55, "charge": -0.94, "hydrogen_bonds_accepted": 1}, {"atoms": "In2–O3", "group": "OH", "length_ang": 2.081, "bond_order": 0.54, "charge": -0.93, "hydrogen_bonds_accepted": 1}, {"atoms": "In2–O4", "group": "OH", "length_ang": 2.083, "bond_order": 0.52, "charge": -0.91, "hydrogen_bonds_accepted": 2}, {"atoms": "In2–O6", "group": "OH", "length_ang": 2.082, "bond_order": 0.51, "charge": -0.91, "hydrogen_bonds_accepted": 2}], "imaginary_modes_counted_as_real_per_cm": ["41i"]}], "barrier": {"at_25_C_kJ_per_mol": {"ωB97M-V": 99.3, "PBE0-D3(BJ)": 107.8, "r²SCAN-D4": 97.8, "LC-ωPBE-D3(BJ)": 100.4, "ωB97M-V in C-PCM": 98.5}, "range_over_the_methods_kJ_per_mol": 10.0, "that_range_as_percent_of_ωB97M-V's_barrier": 10, "by_ωB97M-V_it_runs": "from the reactants' complex to saddle 1", "its_parts_by_ωB97M-V_kJ_per_mol": {"energy_in_a_vacuum": 102.0, "the_continuum": 10.9, "zero_point_energy": -10.5, "thermal_enthalpy": 2.3, "minus_T_times_entropy": -5.4}, "the_same_rise_by_the_structures'_B3LYP-D4_kJ_per_mol": 122.7}, "rates": [{"celsius": 25, "barrier_by_ωB97M-V_kJ_per_mol": 99.3, "log10_of_the_rate_per_second_with_1_mol_per_L_of_etchant": {"ωB97M-V": -4.6, "PBE0-D3(BJ)": -6.1, "r²SCAN-D4": -4.3, "LC-ωPBE-D3(BJ)": -4.8, "ωB97M-V in C-PCM": -4.5}}, {"celsius": 80, "barrier_by_ωB97M-V_kJ_per_mol": 98.0, "log10_of_the_rate_per_second_with_1_mol_per_L_of_etchant": {"ωB97M-V": -1.6, "PBE0-D3(BJ)": -2.9, "r²SCAN-D4": -1.4, "LC-ωPBE-D3(BJ)": -1.8, "ωB97M-V in C-PCM": -1.5}}], "another_path": {"mechanism": "hydrolysis, in which the metal's uptake of water isn't counted as a step of its own", "points": ["the reactants' complex", {"point": "saddle 3", "what": "Between the two ends of its descents, H25 moves from O9 to P5.", "unstable_mode_per_cm": "294i", "that_mode_mostly_changes": ["O9–H25"], "free_energy_at_25_C_kJ_per_mol": {"ωB97M-V": 71.2, "PBE0-D3(BJ)": 62.1, "r²SCAN-D4": 48.8, "LC-ωPBE-D3(BJ)": 60.1, "ωB97M-V in C-PCM": 55.3}, "energy_without_thermal_terms_by_ωB97M-V_kJ_per_mol": -10.0, "centre": "In2", "centre's_charge": 1.41, "centre's_neighbours": [{"atoms": "In2–P5", "group": "PH₃, which leaves", "length_ang": 2.576, "bond_order": 0.63, "charge": 0.08}, {"atoms": "In2–O1", "group": "OH", "length_ang": 2.096, "bond_order": 0.52, "charge": -0.94, "hydrogen_bonds_accepted": 1, "angle_from_the_leaving_atom": 124}, {"atoms": "In2–O3", "group": "OH", "length_ang": 2.143, "bond_order": 0.46, "charge": -0.98, "hydrogen_bonds_accepted": 1, "angle_from_the_leaving_atom": 98}, {"atoms": "In2–O4", "group": "OH", "length_ang": 2.113, "bond_order": 0.47, "charge": -0.92, "hydrogen_bonds_accepted": 2, "angle_from_the_leaving_atom": 116}, {"atoms": "In2–O6", "group": "OH₂", "length_ang": 2.378, "bond_order": 0.24, "charge": -0.77, "hydrogen_bonds_accepted": 0, "angle_from_the_leaving_atom": 85}], "other_changing_bonds": [{"atoms": "P5–H25", "length_ang": 1.502, "bond_order": 0.79}, {"atoms": "O9–H25", "length_ang": 1.573, "bond_order": 0.17}]}, {"point": "intermediate 2", "what": "an intermediate with the bond whole, and no new group other than water on the metal", "molecules": "InH₇PO₄⁻ + 6 H₂O", "free_energy_at_25_C_kJ_per_mol": {"ωB97M-V": -3.2, "PBE0-D3(BJ)": 3.6, "r²SCAN-D4": -8.4, "LC-ωPBE-D3(BJ)": -9.0, "ωB97M-V in C-PCM": -21.0}, "energy_without_thermal_terms_by_ωB97M-V_kJ_per_mol": -80.2, "centre": "In2", "centre's_charge": 1.46, "centre's_neighbours": [{"atoms": "In2–P5", "group": "PH₃, which leaves", "length_ang": 2.839, "bond_order": 0.39, "charge": 0.19}, {"atoms": "In2–O1", "group": "OH", "length_ang": 2.104, "bond_order": 0.5, "charge": -0.96, "hydrogen_bonds_accepted": 1, "angle_from_the_leaving_atom": 83}, {"atoms": "In2–O3", "group": "OH", "length_ang": 2.147, "bond_order": 0.44, "charge": -0.92, "hydrogen_bonds_accepted": 2, "angle_from_the_leaving_atom": 173}, {"atoms": "In2–O4", "group": "OH", "length_ang": 2.099, "bond_order": 0.52, "charge": -0.94, "hydrogen_bonds_accepted": 1, "angle_from_the_leaving_atom": 86}, {"atoms": "In2–O6", "group": "OH", "length_ang": 2.107, "bond_order": 0.47, "charge": -0.91, "hydrogen_bonds_accepted": 2, "angle_from_the_leaving_atom": 83}]}, {"point": "saddle 4", "what": "Between the two ends of its descents, In2–P5 breaks.", "unstable_mode_per_cm": "58i", "that_mode_mostly_changes": ["In2–P5"], "free_energy_at_25_C_kJ_per_mol": {"ωB97M-V": -4.8, "PBE0-D3(BJ)": 10.7, "r²SCAN-D4": -10.0, "LC-ωPBE-D3(BJ)": -0.1, "ωB97M-V in C-PCM": -31.6}, "energy_without_thermal_terms_by_ωB97M-V_kJ_per_mol": -82.5, "note": "By ωB97M-V, with the thermal terms, it lies under a neighbouring minimum, and so is no barrier from that side.", "centre": "In2", "centre's_charge": 1.48, "centre's_neighbours": [{"atoms": "In2–P5", "group": "PH₃, which leaves", "length_ang": 3.381, "bond_order": 0.17, "charge": 0.1}, {"atoms": "In2–O1", "group": "OH", "length_ang": 2.129, "bond_order": 0.45, "charge": -0.92, "hydrogen_bonds_accepted": 2, "angle_from_the_leaving_atom": 174}, {"atoms": "In2–O3", "group": "OH", "length_ang": 2.14, "bond_order": 0.46, "charge": -0.96, "hydrogen_bonds_accepted": 1, "angle_from_the_leaving_atom": 86}, {"atoms": "In2–O4", "group": "OH₂", "length_ang": 2.369, "bond_order": 0.24, "charge": -0.76, "hydrogen_bonds_accepted": 0, "angle_from_the_leaving_atom": 88}, {"atoms": "In2–O6", "group": "OH", "length_ang": 2.103, "bond_order": 0.49, "charge": -0.95, "hydrogen_bonds_accepted": 1, "angle_from_the_leaving_atom": 80}, {"atoms": "In2–O8", "group": "OH", "length_ang": 2.108, "bond_order": 0.49, "charge": -0.94, "hydrogen_bonds_accepted": 1, "angle_from_the_leaving_atom": 69}], "other_imaginary_modes_counted_as_real_per_cm": ["11i"]}, "the products' complex"], "barrier_at_25_C_kJ_per_mol": {"ωB97M-V": 111.2, "PBE0-D3(BJ)": 108.3, "r²SCAN-D4": 97.5, "LC-ωPBE-D3(BJ)": 96.8, "ωB97M-V in C-PCM": 118.0}}, "net_reaction": {"about": "That bond's reaction with the neutral reagent, between separate molecules in the continuum with no explicit water, each at 1 mol/L but for water, which is pure. Against eight measured equilibria, ωB97M-V's net reactions are 28 kJ/mol (109%) too favourable for the four in which HF replaces a borate's OH, and 6 (47%) off on average for the rest.", "smiles": "O + [OH][In]([OH])(<-[OH2])[PH2] >> P + [OH][In]([OH])([OH])<-[OH2]", "free_energy_at_25_C_kJ_per_mol": {"ωB97M-V": 22.1, "PBE0-D3(BJ)": 33.1, "r²SCAN-D4": 24.9, "LC-ωPBE-D3(BJ)": 20.2, "CCSD(T)": 21.9, "ωB97M-V in C-PCM": 24.3}, "energy_without_thermal_terms_by_ωB97M-V_kJ_per_mol": 41.6}, "starts_in_the_search": 9935, "series": ["In(OH)₂(H₂O) bound to an element of group V, in which what changes is the group that leaves", "M(OH)₂(H₂O)–PH₂, in which what changes is the element M", "In(OH)₂(H₂O)–PH₂ with each etchant"], "structures_ang": {"the separate cluster": ["O -0.096 2.036 -0.997", "In -0.152 0.070 -0.342", "O -2.199 -0.235 -0.430", "O -0.206 0.541 1.936", "P 1.709 -1.598 -0.503", "H 0.818 2.290 -1.194", "H -2.398 -1.174 -0.298", "H -0.864 1.218 2.169", "H 0.638 0.872 2.288", "H 0.824 -2.685 -0.745", "H 1.926 -1.335 -1.884"], "the reactants' complex": ["O -1.401 -1.702 -1.332", "In -0.505 -1.596 0.583", "O 1.333 -0.697 0.056", "O -1.419 0.114 1.437", "P -0.544 -3.688 1.984", "O -1.608 0.771 -2.403", "O -1.536 2.339 -0.095", "O 0.519 -2.056 -3.225", "O 1.194 0.719 -2.243", "O 1.183 2.967 -0.503", "O 2.089 1.389 1.583", "O -0.058 1.326 3.365", "H -2.167 -2.296 -1.330", "H 2.019 -1.378 -0.009", "H -2.313 -0.109 1.738", "H -1.627 -0.145 -2.016", "H 0.451 -3.203 2.878", "H 0.391 -4.364 1.152", "H -1.676 1.368 -1.622", "H -0.601 2.628 -0.193", "H -1.493 1.537 0.492", "H 0.948 -1.187 -3.136", "H -0.208 -2.009 -2.551", "H 0.223 0.784 -2.396", "H 1.266 0.177 -1.409", "H 1.263 2.290 -1.212", "H 1.543 2.502 0.292", "H 1.402 1.413 2.288", "H 1.853 0.579 1.052", "H -0.603 0.829 2.686", "H 0.083 0.697 4.088"], "saddle 1": ["O 1.186 -0.677 0.942", "In 0.060 0.702 -0.139", "O -1.761 1.182 -1.039", "O 0.862 -0.024 -2.169", "P -1.837 -2.103 0.265", "O 3.758 -0.757 0.284", "O -0.712 1.599 1.852", "O 1.285 2.381 -0.441", "O -2.309 -0.291 2.918", "O 3.317 1.140 -1.712", "O -2.493 3.221 0.519", "O 0.487 -2.673 -1.993", "H 0.793 -1.552 0.795", "H -2.381 0.446 -0.922", "H 1.816 0.237 -2.182", "H 2.785 -0.768 0.534", "H -1.595 -3.360 0.888", "H -2.946 -2.553 -0.506", "H 3.933 -1.637 -0.081", "H 2.681 1.718 -1.208", "H -1.262 0.915 2.324", "H 1.439 2.843 0.396", "H 0.818 -1.018 -2.201", "H -2.293 -0.906 2.127", "H -1.923 -0.810 3.641", "H -1.362 2.291 1.573", "H -2.342 2.480 -0.139", "H -0.249 -2.546 -1.323", "H -3.415 3.130 0.802", "H 0.057 -3.082 -2.760", "H 3.603 0.475 -1.043"], "intermediate 1": ["O 1.960 0.014 -0.806", "In 0.203 -0.172 0.666", "O -0.271 1.863 0.232", "O -1.655 -0.359 2.028", "P 1.295 0.100 -3.890", "O 1.476 0.134 2.350", "O -0.196 -0.318 4.326", "O -1.357 -0.601 -0.991", "O -1.137 1.810 -2.288", "O 0.117 -2.718 -1.973", "O 0.418 -2.278 0.635", "O -2.610 2.125 1.445", "H 1.731 -0.039 -1.806", "H 0.448 2.442 0.523", "H -1.295 -0.387 2.953", "H -2.142 0.503 1.954", "H 2.606 0.060 -4.447", "H 0.924 -1.183 -4.390", "H 1.786 1.052 2.369", "H -0.002 -1.187 4.707", "H 0.536 -0.148 3.650", "H 2.598 -0.704 -0.661", "H -1.399 0.182 -1.596", "H -0.392 1.556 -2.868", "H -0.726 1.971 -1.392", "H 0.363 -2.653 -1.004", "H 0.742 -2.129 -2.436", "H -0.996 -1.351 -1.523", "H 1.252 -2.516 1.066", "H -2.561 2.763 2.173", "H -1.715 2.169 0.992"], "saddle 2": ["O 2.050 0.315 -0.615", "In 0.298 -0.028 0.678", "O -0.566 1.872 0.145", "O -1.641 -0.551 1.864", "P 2.186 -0.961 -3.299", "O 1.169 0.708 2.493", "O -0.548 -0.059 4.307", "O -1.077 -0.694 -1.090", "O -0.689 1.651 -2.500", "O 0.192 -3.076 -1.538", "O 0.894 -2.065 0.807", "O -3.050 1.619 0.990", "H 2.107 -0.191 -1.737", "H -0.081 2.591 0.577", "H -1.423 -0.404 2.820", "H -2.304 0.146 1.627", "H 1.514 0.039 -4.059", "H 3.491 -0.553 -3.697", "H 2.042 0.307 2.616", "H 0.184 0.281 3.695", "H -0.890 0.724 4.763", "H 2.165 1.265 -0.775", "H -0.989 -0.020 -1.804", "H 0.212 1.556 -2.847", "H -0.573 1.878 -1.531", "H 0.525 -2.784 -0.634", "H 0.881 -2.777 -2.162", "H -0.723 -1.550 -1.440", "H 0.394 -2.504 1.510", "H -2.138 1.820 0.613", "H -3.613 1.445 0.221"], "the products' complex": ["O -1.739 -0.485 2.125", "In -0.020 -0.186 1.000", "O 1.411 0.875 2.076", "O 0.673 -2.034 0.334", "P -2.048 3.324 1.011", "O -0.348 0.851 -0.776", "O -0.637 -0.839 -2.882", "O 2.198 1.170 -1.728", "O -3.407 -1.934 0.511", "O 1.998 -1.610 -2.038", "O -1.403 -2.946 -1.175", "O 3.610 1.345 0.676", "H -2.114 0.373 2.377", "H 1.546 0.476 2.949", "H 1.093 -2.538 1.047", "H -0.881 1.644 -0.593", "H -2.858 2.617 1.939", "H -2.839 4.502 1.023", "H 1.263 1.157 -1.397", "H -0.652 -0.162 -2.156", "H 0.280 -1.182 -2.819", "H -1.120 3.782 1.982", "H 2.742 1.268 -0.913", "H -2.851 -1.384 1.120", "H -2.752 -2.310 -0.121", "H 2.192 -0.646 -1.973", "H 1.584 -1.821 -1.164", "H -0.645 -2.749 -0.568", "H -1.283 -2.265 -1.876", "H 4.190 0.574 0.755", "H 2.817 1.135 1.254"], "saddle 3": ["O 2.319 1.756 0.887", "In 0.539 1.061 0.026", "O -0.459 2.940 -0.231", "O -0.941 0.343 1.353", "P 0.355 0.223 -2.402", "O 1.529 -1.058 0.455", "O 0.443 -3.118 -0.886", "O 2.549 0.995 3.420", "O -1.560 -2.132 -2.168", "O -2.849 -0.536 -0.460", "O -2.703 2.070 -1.527", "O 0.635 -1.004 3.087", "H 2.320 2.724 0.852", "H 0.066 3.504 -0.819", "H -1.431 1.098 1.711", "H 1.336 -1.222 1.408", "H -0.020 1.235 -3.302", "H 1.587 -0.204 -2.931", "H 1.106 -1.820 -0.034", "H 0.115 -3.784 -0.264", "H -0.377 -2.804 -1.412", "H 2.498 1.300 2.463", "H 3.443 0.637 3.524", "H -1.914 -2.553 -2.966", "H -0.609 -0.925 -2.508", "H -2.156 -0.317 0.210", "H -2.412 -1.155 -1.113", "H -2.786 1.146 -1.195", "H -1.891 2.421 -1.072", "H -0.045 -0.493 2.572", "H 1.312 -0.327 3.322"], "intermediate 2": ["O -1.197 -1.481 1.757", "In 0.029 0.022 0.944", "O -1.324 1.659 1.252", "O 1.651 0.645 2.123", "P 1.673 -2.184 0.239", "O 0.114 0.397 -1.128", "O -1.151 -1.503 -2.461", "O 2.739 0.434 -1.841", "O -2.879 -1.956 -0.314", "O -3.685 0.729 0.216", "O 3.876 0.893 0.693", "O -1.052 3.115 -0.947", "H -1.803 -1.063 2.389", "H -1.314 1.990 2.162", "H 1.427 1.479 2.563", "H -0.276 1.277 -1.290", "H 1.546 -3.378 0.982", "H 3.076 -2.045 0.282", "H 1.773 0.435 -1.610", "H -0.649 -0.775 -1.984", "H -0.507 -2.217 -2.576", "H 1.540 -2.716 -1.060", "H 3.184 0.605 -0.982", "H -2.297 -1.865 -1.104", "H -2.257 -1.857 0.457", "H -3.465 -0.200 -0.015", "H -2.856 1.079 0.630", "H 3.045 0.836 1.255", "H 4.171 1.812 0.775", "H -1.933 3.165 -1.346", "H -1.196 2.669 -0.063"], "saddle 4": ["O -1.474 1.232 0.403", "In 0.139 -0.154 0.511", "O -0.984 -1.822 1.241", "O 1.574 1.516 -0.364", "P 2.864 -2.121 0.877", "O 0.362 -0.853 -1.460", "O 2.199 2.681 2.054", "O 1.145 0.303 2.306", "O -2.813 -2.493 -0.531", "O -3.340 0.175 -1.224", "O -0.543 2.781 -1.585", "O -1.249 0.514 -3.109", "H -1.731 1.536 1.286", "H -0.382 -2.549 1.459", "H 1.877 2.077 0.390", "H 0.057 -1.772 -1.484", "H 3.945 -1.212 1.006", "H 3.624 -3.140 0.243", "H 0.648 -0.054 3.057", "H 3.138 2.639 2.288", "H 1.818 1.787 2.311", "H 2.984 -2.656 2.185", "H 0.959 2.084 -0.894", "H -2.357 -2.927 -1.266", "H -2.088 -2.285 0.141", "H -3.233 -0.786 -1.037", "H -2.717 0.603 -0.575", "H -0.979 2.369 -0.791", "H -0.747 2.120 -2.286", "H -0.610 -0.013 -2.547", "H -2.088 0.420 -2.605"]}, "run_times": ["search by a learned potential (OrbMol-v2) plus a model of solvation (31 atoms): 620 s on 32 vCPUs (AMD EPYC).", "convergence of saddles, with the descents to their ends, by B3LYP-D4 in C-PCM water, in PySCF, 6 runs (31 atoms): 677 to 1,513 s each on 16 vCPUs (AMD EPYC).", "relaxation of the lowest candidates by B3LYP-D4 in C-PCM water, in PySCF, 8 runs (31 atoms): 101 to 979 s each on 16 vCPUs (AMD EPYC, Intel Xeon).", "search by a learned potential (OrbMol-v2) plus a model of solvation, 5 runs (11 to 31 atoms): 74 to 1,448 s each on 16 vCPUs (AMD EPYC, Intel Xeon).", "vibrations by B3LYP-D4 in C-PCM water, in PySCF, 10 runs (31 atoms): 774 to 1,241 s each on 32 vCPUs (AMD EPYC, Intel Xeon).", "def2-TZVPD single points in PySCF, in four functionals in SMD water, and in ωB97M-V also in C-PCM and a vacuum, 13 runs (31 atoms): 773 to 1,285 s each on 8 vCPUs (AMD EPYC, Intel Xeon).", "relaxation of the lowest candidates by B3LYP-D4 in C-PCM water, in PySCF, 5 runs (3 to 20 atoms): 14 to 267 s each on 4 vCPUs (AMD EPYC, Intel Xeon).", "vibrations by B3LYP-D4 in C-PCM water, in PySCF, 4 runs (3 to 11 atoms): 7 to 196 s each on 4 vCPUs (AMD EPYC).", "vibrations by B3LYP-D4 in C-PCM water, in PySCF (20 atoms): 323 s on 16 vCPUs (AMD EPYC).", "search by a learned potential (OrbMol-v2) plus a model of solvation, 3 runs (3 to 10 atoms): 10 to 211 s each on 4 vCPUs (AMD EPYC).", "def2-TZVPD single points in PySCF, in four functionals in SMD water, and in ωB97M-V also in C-PCM and a vacuum, 5 runs (3 to 20 atoms): 18 to 290 s each on 4 vCPUs (AMD EPYC)."]}